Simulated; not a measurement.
{"material": "amorphous Y₀.₈Zr₀.₂O₀.₉₇N₀.₄₂ on GaN", "family": "amorphous insulators on GaN and silicon carbide", "design": {"channel": "GaN", "host": "Y", "guest": "Zr", "share": 0.2, "nitrogen": 0.3}, "what": "band alignment of amorphous Y₀.₈Zr₀.₂O₀.₉₇N₀.₄₂ on GaN(0001)", "method": "The line-up is the mean of 10 stacks in r²SCAN, and the insulator's edges are the median of 6 vibrating cells in dielectric-dependent PBE0. All were quenched with the learned potential PET-MAD. The channel's edges are HSE06's, with spin–orbit coupling. The code is our DFT code, but for the channel's lattice and spin–orbit shift and the permittivity, which are VASP's. The interfaces are abrupt, with no interlayer. A stack has a gap if r²SCAN gives it over 0.3 eV at its one k-point. The others are averaged in, and the barriers are unsound if they are the majority. The optical permittivity is from r²SCAN in VASP.", "check_against_measurements": {"summary": "Barriers for holes were compared with 18 photoemission values from three groups, mostly of simple oxides on GaN. A change of insulator within one group's values was 0.63 eV off, against 1.03 eV for predicting no change, but among the metal oxides alone it was hardly better than predicting no change. Barriers for electrons failed the same check (1.6 eV off, no better than no change), and oxynitrides, the interface's own dipole and the other properties are unchecked.", "properties": {"barrier for holes": {"bar": "missed, with an error in a change of 0.63 eV, where 0.5 was allowed and predicting no change gives 1.03", "least_change_taken_as_resolved": "0.65 eV"}}, "failed": {"barrier for electrons": "an error in a change of 1.63 eV, against a bar of 0.50 and 1.60 for predicting no change"}}, "known_limit": "Against 12 measured cases on GaN and SiC, ten of this method's conduction edges were within about 0.8 eV, as often high as low. MgO's was about 3 eV too low, and that of an oxide of Al and Ti 1.5 eV too high. So a change in the barrier for electrons between insulators was no better than predicting none.", "caveats": ["By our own rule, a cell is partly crystallised if its cations' strongest Bragg peak is over half a perfect crystal's. Glassy ones have 0.15 to 0.4 of it, and some lie between.", "The hybrid's gaps of these glasses can miss those of real films by about 2 eV either way. Silica's is 9.9 eV against a measured 8.9 (Afanas'ev and Stesmans, 2000), and MgO's barriers on GaN are 2.3 eV for holes and 0.1 for electrons, against a measured 1.2 and 2.8 (Supardan and colleagues, 2019)."], "percent_of_stacks_with_a_gap": 100.0, "channel_gap_ev": 3.154, "values": {"electron_barrier_ev": 1.024, "hole_barrier_ev": -0.4, "insulator_gap_ev": 3.778, "density_g_cm3": 4.963, "optical_permittivity": 4.703}, "standard_errors_of_sampling": {"electron_barrier_ev": 0.135, "hole_barrier_ev": 0.128, "insulator_gap_ev": 0.08, "density_g_cm3": 0.051, "optical_permittivity": 0.065}, "partly_crystallised_but_counted_with_the_rest": {"stacks": "2 of 10", "cells_of_the_glass": "0 of 6"}, "definitions": "The barrier for holes is the channel's valence edge less the insulator's, and that for electrons is the insulator's conduction edge less the channel's. By our own rule, the glass's valence edge passes over one filled level for every 20 anions, which in oxides usually puts it 0.2 to 0.7 eV under the highest, and with nitrogen can put it further. Its conduction edge passes over up to as many empty levels that are spread over fewer than ten atoms.", "run_times": ["r²SCAN and HSE06 on the channel's crystal in our DFT code (4 atoms): 11 s on 16 vCPUs (Intel Xeon).", "melt, quench and vibrations of the glass with PET-MAD, 6 runs (98 atoms): 1,436 to 1,898 s each on 4 vCPUs (AMD EPYC).", "r²SCAN relaxation of the glass in our DFT code, 6 runs (98 atoms): 156 to 462 s each on 16 vCPUs (AMD EPYC, Intel Xeon).", "levels of the glass in our DFT code, once with HSE06 and twice with dielectric-dependent PBE0, 6 runs (98 atoms): 207 to 1,014 s each on 16 vCPUs (AMD EPYC).", "melt and quench of the insulator on the channel with PET-MAD, 10 runs (283 atoms): 673 to 2,018 s each on 16 vCPUs (AMD EPYC, Intel Xeon).", "r²SCAN relaxation of the stack in our DFT code, 10 runs (373 atoms): 338 to 889 s each on 16 vCPUs (AMD EPYC, Intel Xeon)."]}